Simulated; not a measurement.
{"property": "how strain changes a hop's barrier", "host": "α-Al2O3", "formula": "Al2O3", "defect": "Ga on a site of Al paired with a vacancy of Al", "symbol": "Ga_Al–v_Al", "method": "Plane-wave PAW DFT, in a supercell of 190 sites with one k-point away from Γ, Gaussian smearing of 0.01 eV and no symmetry, at 0 K and without vibrations, dispersion or spin–orbit coupling. The starts are the lowest form and the highest saddle of the lowest path for long-range travel that a search with elastic bands had found in r²SCAN, without strain and with an older build. That path keeps the vacancy within 4.7 Å of the guest. r²SCAN relaxed the atoms to 0.005 eV/Å without strain, and to 0.01 at each strain of the series. The saddle, to twice those forces, came from a minimum-mode search that tested its curvature and order once but not its ends, and was mostly followed by relaxations across that mode and our own Newton steps along it. HSE06 and PBEsol each moved the atoms again, without strain. Each method has its own lattice and elastic constants, and its cutoff's middle is 570 eV in r²SCAN, 510 eV in HSE06 and 510 eV in PBEsol. Each relaxed cell was searched for lower electronic states. A strained one starts from the unstrained structure and magnetic order, so another form may come lower under strain. Dipoles come from the stress less the perfect supercell's, averaged over the defect's own symmetry. Charged formation energies have Kumagai and Oba's correction, with r²SCAN's static permittivity and its slope in the strain. Their dipoles take the band edge's own slope, in place of the program's estimated offset. A barrier is a plain difference of energies.", "known_error": "This kind missed its check against measurements. The main methods missed five measured migration volumes, all small, by 93% of their mean size on average. Only one was in a host with a gap, germanium, where r²SCAN has the right sign but over twice the size. No saddle's anisotropy was checked. A migration volume can depend on the supercell's size, mostly in oxides and Ge. In r²SCAN a larger supercell changed 13 of 77 migration volumes by over 10% and 0.5 Å³, with a median of 19% among those. Ten of them were among the 32 in oxides, and two among the five in Ge.", "definitions": "Strain and stress are positive in tension. The conventional cell's a lies along x and its b in the plane of x and y, and tensors are listed as xx, yy, zz, yz, xz and xy. The elastic dipole is minus the formation energy's slope in the strain, with the atoms' chemical potentials fixed. The relaxation volume is that energy's slope in the pressure, where 1 Å³ is 6.24 meV/GPa. It's the crystal's change of volume at a fixed number of sites. An atom's listed neighbours are only its nearest, and may leave out bonds that are over about a tenth longer. So these volumes and the series leave out the new site that a vacancy's atom may take elsewhere, which its formation volume and enthalpy would include. A charged defect's values depend on where its electrons go, and have the Fermi level tied to the valence band's top unless they name the conduction band. Where a strain splits either edge, dipoles and slopes take its mean. The barrier is the saddle's energy over the lowest form's, which needn't lie beside it, and leaves out the defect's formation. The migration dipole is the saddle's less the mean over the lowest form's orientations, and a positive migration volume means that pressure raises the barrier. Under biaxial strain the crystal is a film on the named plane with a free face, and under uniaxial stress a bar along the named direction with free sides, both by linear elasticity. Slopes are for the printed orientation under each equivalent plane or direction. The series takes at each sign the one that lowers the energy most, as if the defect could turn, and does so for the form and the saddle separately, so it gives the easiest copy of this hop, which needn't be enough for long-range travel. The barrier's slopes hold only while a strain splits the lowest form's orientations by less than kT.", "notes": ["Another form lay within 0.15 eV of the lowest, and could fall below it under strain.", "Another path's top lay within 0.15 eV of this saddle, and could come lower under strain.", "This charge needn't be the stable one at a given Fermi level."], "host_crystal": {"space_group": "R-3c", "a_b_c_Å": {"r²SCAN": [4.759, 4.759, 12.996], "HSE06": [4.753, 4.753, 12.98], "PBEsol": [4.774, 4.774, 13.014]}, "volume_per_atom_Å3": {"r²SCAN": 8.5, "HSE06": 8.46, "PBEsol": 8.56}, "bulk_modulus_GPa": {"r²SCAN": 255, "HSE06": 258, "PBEsol": 242}, "elastic_constants_in_r²SCAN_GPa": {"C11": 499, "C12": 162, "C13": 119, "C14": 22, "C24": -22, "C33": 503, "C44": 150, "C56": 22, "C66": 168}, "band_gap_eV": {"r²SCAN": 7.15, "HSE06": 8.17, "PBEsol": 6.04}, "gap_under_pressure_meV_per_GPa": {"r²SCAN": 49.6, "HSE06": 51.3, "PBEsol": 49.4}}, "lowest_form": {"charge": -3, "net_spin_μB": 0, "structure_in_r²SCAN": {"point_group_within_0.1_Å": "-3", "in_words": "One Ga lies between the sites, with 6 O at 1.97 Å. A site of Al, which in the perfect crystal has 6 neighbours at a mean 1.91 Å, is empty, with 3 O at 1.95 Å and 3 O at 2.10 Å from its middle. A second has the same distances.", "nearest_atoms_Å": ["Ga 0.00 0.00 0.00", "O -0.95 -1.42 -0.98", "O 0.95 1.42 0.98", "O 1.71 -0.11 -0.98", "O -1.71 0.11 0.98", "O -0.76 1.53 -0.98", "O 0.76 -1.53 0.98", "O -1.54 0.01 -3.35", "O -0.78 -1.33 3.35", "O 1.54 -0.01 3.35", "O 0.78 1.33 -3.35", "O -0.76 1.34 3.35", "O 0.76 -1.34 -3.35"]}, "Bader_charges_and_volumes_in_r²SCAN": "Ga +2.01 e and 6.8 Å³; the perfect host's Al +2.60 e and 3.1 Å³; the perfect host's O -1.73 e and 12.1 Å³", "elastic_dipole_eV": {"r²SCAN": [22.1, 22.1, 0.3, 0.0, 0.0, 0.0], "HSE06": [22.9, 22.9, 1.5, 0.0, 0.0, 0.0], "PBEsol": [20.8, 20.8, -1.1, 0.0, 0.0, 0.0]}, "relaxation_volume_Å3": {"r²SCAN": 9.0, "HSE06": 9.5, "PBEsol": 8.6}, "relaxation_volume_with_the_Fermi_level_at_the_conduction_band_Å3": {"r²SCAN": -14.8, "HSE06": -15.1, "PBEsol": -15.1}}, "saddle": {"charge": -3, "net_spin_μB": 0, "structure_in_r²SCAN": {"point_group_within_0.1_Å": "1", "in_words": "One Ga has 5 O at 1.90 to 1.96 Å, 1 O at 2.14 Å and 1 Al at 2.67 Å, and lies on a site of Al, which in the perfect crystal has 6 neighbours at a mean 1.91 Å. One Al lies between the sites, with 2 O at 1.65 to 1.66 Å and 1 O at 1.82 Å. A site of Al, which in the perfect crystal has 6 neighbours at a mean 1.91 Å, is empty, with 6 O at 1.91 to 2.20 Å from its middle. A site of Al, which in the perfect crystal has 6 neighbours at a mean 1.91 Å, is empty, with 6 O at 1.91 to 2.17 Å from its middle. The host's other largest moves are O by 0.31 Å.", "nearest_atoms_Å": ["Ga -0.14 -1.01 -1.83", "Al 0.23 0.16 0.53", "O 0.82 0.56 2.02", "O -0.93 0.30 -0.65", "O 1.44 -0.83 -0.39", "O -1.81 -0.85 -2.71", "O 0.72 -2.50 -2.65", "O 1.67 1.84 -0.42", "O -1.76 -1.06 1.73", "O -0.80 -2.33 -0.57", "O 0.90 0.44 -2.65", "O 0.97 -2.39 1.78", "O -1.07 3.27 -0.49", "O -1.51 1.74 1.82", "O 0.72 3.15 1.90"]}, "Bader_charges_and_volumes_in_r²SCAN": "Ga +2.02 e and 6.7 Å³; Al +2.58 e and 3.8 Å³", "elastic_dipole_eV": {"r²SCAN": [29.0, 24.9, 15.5, 3.1, 7.5, -2.6], "HSE06": [29.9, 25.9, 16.5, 3.1, 7.5, -2.6], "PBEsol": [27.1, 23.1, 13.4, 2.9, 7.5, -2.5]}, "relaxation_volume_Å3": {"r²SCAN": 14.3, "HSE06": 14.8, "PBEsol": 13.9}, "relaxation_volume_with_the_Fermi_level_at_the_conduction_band_Å3": {"r²SCAN": -9.5, "HSE06": -9.8, "PBEsol": -9.9}}, "hop": {"largest_moves_between_its_ends": "Al by (0.0, -2.4, 0.4) Å", "barrier_eV": {"r²SCAN": 2.34, "HSE06": 2.34, "PBEsol": 2.28}, "migration_dipole_eV": {"r²SCAN": [6.9, 2.8, 15.1, 3.1, 7.5, -2.6], "HSE06": [7.0, 3.0, 15.0, 3.1, 7.5, -2.6], "PBEsol": [6.4, 2.4, 14.4, 2.9, 7.5, -2.5]}, "migration_volume_Å3": {"r²SCAN": 5.3, "HSE06": 5.3, "PBEsol": 5.3}, "slopes_of_the_barrier": {"meV_per_%_of_biaxial_strain": {"(0 0 1)": {"r²SCAN": -25, "HSE06": -28, "PBEsol": -15}}, "meV_per_%_of_strain_under_uniaxial_stress": {"[1 0 0]": {"r²SCAN": -29, "HSE06": -30, "PBEsol": -26}, "[0 1 0]": {"r²SCAN": -40, "HSE06": -41, "PBEsol": -34}, "[1 1 0]": {"r²SCAN": 42, "HSE06": 42, "PBEsol": 44}}}, "classical_rates_with_an_assumed_prefactor_of_1e13_per_s": {"at_400_°C": {"log10_of_hops_per_s": {"r²SCAN": -4.5, "HSE06": -4.5, "PBEsol": -4.0}, "factor_at_1_GPa_of_pressure": {"r²SCAN": 0.56, "HSE06": 0.56, "PBEsol": 0.57}, "range_of_the_methods_in_decades": 0.5}, "at_1000_°C": {"log10_of_hops_per_s": {"r²SCAN": 3.7, "HSE06": 3.8, "PBEsol": 4.0}, "factor_at_1_GPa_of_pressure": {"r²SCAN": 0.74, "HSE06": 0.74, "PBEsol": 0.74}, "range_of_the_methods_in_decades": 0.2}}}, "agreement_of_the_methods": "Each of the defect's volumes and slopes has 3 methods. Of the 9 that aren't close to zero, they agree on every sign, and their range is a median 6% of the largest size.", "series_in_r²SCAN": {"hydrostatic_pressure": {"volume_change_%": [-1.5, 0.0, 1.5], "pressure_GPa": [3.96, 0.0, -3.71], "lowest_form": {"mean_distance_from_Ga_to_its_6_nearest_O_Å": [1.963, 1.972, 1.981], "mean_distance_from_an_empty_site_of_Al_to_its_neighbours_Å": [2.013, 2.028, 2.043]}, "saddle": {"mean_distance_from_Ga_to_its_5_nearest_O_Å": [1.92, 1.928, 1.936], "mean_distance_from_an_empty_site_of_Al_to_its_neighbours_less_any_that_has_left_its_site_Å": [2.033, 2.048, 2.064]}, "barrier_eV": [2.465, 2.337, 2.21]}, "biaxial_strain_on_(0 0 1)": {"strain_%": [-2.0, -1.0, 0.0, 1.0, 2.0], "stress_GPa": [-12.97, -6.27, 0.0, 5.85, 11.31], "volume_change_per_unit_strain": 1.53, "lowest_form": {"mean_distance_from_Ga_to_its_6_nearest_O_Å": [1.945, 1.959, 1.972, 1.986, 2.0], "mean_distance_from_an_empty_site_of_Al_to_its_neighbours_Å": [2.002, 2.015, 2.028, 2.041, 2.055]}, "saddle": {"mean_distance_from_Ga_to_its_5_nearest_O_Å": [1.908, 1.918, 1.928, 1.939, 1.949], "mean_distance_from_an_empty_site_of_Al_to_its_neighbours_less_any_that_has_left_its_site_Å": [2.014, 2.03, 2.048, 2.067, 2.084]}, "barrier_eV": [2.337, 2.35, 2.337, 2.3, 2.239]}, "uniaxial_stress_along_[1 0 0]_unless_another_is_named": {"strain_%": [-1.0, 0.0, 1.0], "stress_GPa": [-4.31, 0.0, 4.23], "volume_change_per_unit_strain": 0.54, "lowest_form": {"mean_distance_from_Ga_to_its_6_nearest_O_Å": [1.967, 1.972, 1.977], "mean_distance_from_an_empty_site_of_Al_to_its_neighbours_Å": [2.023, 2.028, 2.033]}, "saddle": {"direction": ["[1 1 0]", null, "[0 1 0]"], "mean_distance_from_Ga_to_its_5_nearest_O_Å": [1.923, 1.928, 1.931], "mean_distance_from_an_empty_site_of_Al_to_its_neighbours_less_any_that_has_left_its_site_Å": [2.043, 2.048, 2.054]}, "barrier_eV": [2.289, 2.337, 2.292]}}, "run_times": ["r²SCAN relaxation and search for lower states of the perfect supercell, in the DFT code (190 atoms): 118 s on 8 vCPUs (AMD EPYC).", "r²SCAN relaxation and search for lower states, in the DFT code (189 atoms): 154 s on 8 vCPUs (Intel Xeon).", "r²SCAN relaxations and searches for lower states under strain of the perfect supercell, in the DFT code, 5 runs (190 atoms): 191 to 291 s each on 8 vCPUs (AMD EPYC).", "r²SCAN relaxations and searches for lower states under strain, in the DFT code (189 atoms): 1,538 s on 8 vCPUs (Intel Xeon).", "r²SCAN saddle search and search for lower states, in the DFT code (189 atoms): 457 s on 8 vCPUs (Intel Xeon).", "r²SCAN saddle searches and searches for lower states under strain, in the DFT code (189 atoms): 1,086 s on 8 vCPUs (Intel Xeon).", "HSE06 relaxation and search for lower states of the perfect supercell, in the DFT code (190 atoms): 35 s on one H200.", "HSE06 relaxation and search for lower states, in the DFT code (189 atoms): 27 s on one H200.", "HSE06 saddle search and search for lower states, in the DFT code (189 atoms): 22 s on one H200.", "PBEsol relaxation and search for lower states of the perfect supercell, in the DFT code (190 atoms): 55 s on 8 vCPUs (AMD EPYC).", "PBEsol relaxation and search for lower states, in the DFT code (189 atoms): 123 s on 8 vCPUs (Intel Xeon).", "PBEsol saddle search and search for lower states, in the DFT code (189 atoms): 114 s on 8 vCPUs (Intel Xeon)."]}